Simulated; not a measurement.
{"formula": "Pd3Si", "space_group": "Pnma", "property": "shifts of the vibrations at Γ with pressure", "method": {"name": "harmonic modes at Γ, from force constants by perturbation theory in r²SCAN, in cells with 2% less and more volume, with the shape and atoms relaxed", "program": "The DFT code, with our own scripts for the modes and their slopes", "known_error": "In our only test on a metal, Sb, the slope was nearly twice the measured one, while in 14 insulators without moments, half of 62 measured slopes, all under 10 cm⁻¹ per GPa, were met within 0.4."}, "notes": ["A Grüneisen parameter is −d ln ν/d ln V, and a slope is that times the frequency over the bulk modulus, both at zero pressure and 0 K.", "In our tests, two codes' Grüneisen parameters differed by up to 0.15 for lines above 170 cm⁻¹, and mostly by up to 0.4 for those from 90 to 150, and none under 90 was compared. For a line near 90 cm⁻¹ that pressure softens fast, they were −5.9 and −4.4.", "In our tests on 20 non-magnetic metals in r²SCAN, 1.5 times the k-points along each axis changed the highest line's Grüneisen parameter by 3% or less in 18, and by 10 and 14% in the other two.", "The k-points can move a metal's low modes far: in our tests a denser mesh raised one by half in one metal, and made a large imaginary one real in another."], "caution": "Some of these results are doubtful; see the notes after them.", "structure": {"cell": {"a": 5.829, "b": 7.549, "c": 5.276}, "sites": [["Pd", "4c", 0.0055, 0.25, 0.0973], ["Pd", "8d", 0.1777, 0.0525, 0.6759], ["Si", "4c", 0.393, 0.25, 0.9692]], "relaxed_in": "r²SCAN", "starting_structure": "a calculated one from the Materials Project"}, "values": {"highest_mode_slope_cm-1_per_GPa": 3.0, "highest_mode_gruneisen_parameter": 1.32, "least_gruneisen_parameter_of_modes_from_50_cm-1": 1.0, "modes": [{"frequency_cm-1": 69, "symmetry": "Au", "allowed_in": "neither Raman nor infrared", "gruneisen_parameter": 2.6, "slope_cm-1_per_GPa": 1.1, "kinetic_energy_and_motion": "Pd 94%"}, {"frequency_cm-1": 81, "symmetry": "B3g", "allowed_in": "Raman", "gruneisen_parameter": 2.8, "slope_cm-1_per_GPa": 1.3, "kinetic_energy_and_motion": "Pd 100%"}, {"frequency_cm-1": 92, "symmetry": "Ag", "allowed_in": "Raman", "gruneisen_parameter": 1.9, "slope_cm-1_per_GPa": 1.0, "kinetic_energy_and_motion": "Pd 97%"}, {"frequency_cm-1": 94, "symmetry": "B1g", "allowed_in": "Raman", "gruneisen_parameter": 3.3, "slope_cm-1_per_GPa": 1.8, "kinetic_energy_and_motion": "Pd 100%"}, {"frequency_cm-1": 97, "symmetry": "B1u", "allowed_in": "infrared", "gruneisen_parameter": 2.7, "slope_cm-1_per_GPa": 1.5, "kinetic_energy_and_motion": "Pd 94%"}, {"frequency_cm-1": 97, "symmetry": "Ag", "allowed_in": "Raman", "gruneisen_parameter": 1.0, "slope_cm-1_per_GPa": 0.6, "kinetic_energy_and_motion": "Pd 86%"}, {"frequency_cm-1": 99, "symmetry": "B2u", "allowed_in": "infrared", "gruneisen_parameter": 2.3, "slope_cm-1_per_GPa": 1.3, "kinetic_energy_and_motion": "Pd 97%"}, {"frequency_cm-1": 101, "symmetry": "B2g", "allowed_in": "Raman", "gruneisen_parameter": 2.6, "slope_cm-1_per_GPa": 1.5, "kinetic_energy_and_motion": "Pd 97%"}, {"frequency_cm-1": 111, "symmetry": "B2g", "allowed_in": "Raman", "gruneisen_parameter": 2.1, "slope_cm-1_per_GPa": 1.4, "kinetic_energy_and_motion": "Pd 88%"}, {"frequency_cm-1": 112, "symmetry": "Au", "allowed_in": "neither Raman nor infrared", "gruneisen_parameter": 2.6, "slope_cm-1_per_GPa": 1.7, "kinetic_energy_and_motion": "Pd 95%"}, {"frequency_cm-1": 114, "symmetry": "Ag", "allowed_in": "Raman", "gruneisen_parameter": 1.9, "slope_cm-1_per_GPa": 1.3, "kinetic_energy_and_motion": "Pd 99%"}, {"frequency_cm-1": 120, "symmetry": "B1g", "allowed_in": "Raman", "gruneisen_parameter": 2.2, "slope_cm-1_per_GPa": 1.5, "kinetic_energy_and_motion": "Pd 98%"}, {"frequency_cm-1": 121, "symmetry": "B3u", "allowed_in": "infrared", "gruneisen_parameter": 2.3, "slope_cm-1_per_GPa": 1.6, "kinetic_energy_and_motion": "Pd 92%"}, {"frequency_cm-1": 123, "symmetry": "Au", "allowed_in": "neither Raman nor infrared", "gruneisen_parameter": 3.7, "slope_cm-1_per_GPa": 2.6, "kinetic_energy_and_motion": "Pd 97%"}, {"frequency_cm-1": 135, "symmetry": "B3g", "allowed_in": "Raman", "gruneisen_parameter": 2.7, "slope_cm-1_per_GPa": 2.1, "kinetic_energy_and_motion": "Pd 96%"}, {"frequency_cm-1": 135, "symmetry": "B2g", "allowed_in": "Raman", "gruneisen_parameter": 1.6, "slope_cm-1_per_GPa": 1.2, "kinetic_energy_and_motion": "Pd 91%"}, {"frequency_cm-1": 138, "symmetry": "B3u", "allowed_in": "infrared", "gruneisen_parameter": 2.6, "slope_cm-1_per_GPa": 2.1, "kinetic_energy_and_motion": "Pd 99%"}, {"frequency_cm-1": 138, "symmetry": "B1g", "allowed_in": "Raman", "gruneisen_parameter": 1.4, "slope_cm-1_per_GPa": 1.1, "kinetic_energy_and_motion": "Pd 100%"}, {"frequency_cm-1": 142, "symmetry": "B1u", "allowed_in": "infrared", "gruneisen_parameter": 1.7, "slope_cm-1_per_GPa": 1.4, "kinetic_energy_and_motion": "Pd 98%"}, {"frequency_cm-1": 146, "symmetry": "Ag", "allowed_in": "Raman", "gruneisen_parameter": 2.1, "slope_cm-1_per_GPa": 1.8, "kinetic_energy_and_motion": "Pd 96%"}, {"frequency_cm-1": 148, "symmetry": "Au", "allowed_in": "neither Raman nor infrared", "gruneisen_parameter": 2.4, "slope_cm-1_per_GPa": 2.1, "kinetic_energy_and_motion": "Pd 100%"}, {"frequency_cm-1": 148, "symmetry": "B1u", "allowed_in": "infrared", "gruneisen_parameter": 2.6, "slope_cm-1_per_GPa": 2.3, "kinetic_energy_and_motion": "Pd 91%"}, {"frequency_cm-1": 157, "symmetry": "B2u", "allowed_in": "infrared", "gruneisen_parameter": 2.8, "slope_cm-1_per_GPa": 2.6, "kinetic_energy_and_motion": "Pd 98%"}, {"frequency_cm-1": 158, "symmetry": "B3g", "allowed_in": "Raman", "gruneisen_parameter": 1.9, "slope_cm-1_per_GPa": 1.7, "kinetic_energy_and_motion": "Pd 88%"}, {"frequency_cm-1": 159, "symmetry": "B1g", "allowed_in": "Raman", "gruneisen_parameter": 2.6, "slope_cm-1_per_GPa": 2.4, "kinetic_energy_and_motion": "Pd 100%"}, {"frequency_cm-1": 163, "symmetry": "B2u", "allowed_in": "infrared", "gruneisen_parameter": 3.0, "slope_cm-1_per_GPa": 2.8, "kinetic_energy_and_motion": "Pd 96%"}, {"frequency_cm-1": 164, "symmetry": "B3u", "allowed_in": "infrared", "gruneisen_parameter": 2.0, "slope_cm-1_per_GPa": 1.9, "kinetic_energy_and_motion": "Pd 97%"}, {"frequency_cm-1": 164, "symmetry": "Ag", "allowed_in": "Raman", "gruneisen_parameter": 1.3, "slope_cm-1_per_GPa": 1.2, "kinetic_energy_and_motion": "Pd 87%"}, {"frequency_cm-1": 166, "symmetry": "B2g", "allowed_in": "Raman", "gruneisen_parameter": 3.0, "slope_cm-1_per_GPa": 2.8, "kinetic_energy_and_motion": "Pd 98%"}, {"frequency_cm-1": 173, "symmetry": "B3u", "allowed_in": "infrared", "gruneisen_parameter": 2.07, "slope_cm-1_per_GPa": 2.1, "kinetic_energy_and_motion": "Pd 96%"}, {"frequency_cm-1": 176, "symmetry": "B1u", "allowed_in": "infrared", "gruneisen_parameter": 1.76, "slope_cm-1_per_GPa": 1.8, "kinetic_energy_and_motion": "Pd 98%"}, {"frequency_cm-1": 178, "symmetry": "B3g", "allowed_in": "Raman", "gruneisen_parameter": 3.32, "slope_cm-1_per_GPa": 3.4, "kinetic_energy_and_motion": "Pd 100%"}, {"frequency_cm-1": 203, "symmetry": "B2g", "allowed_in": "Raman", "gruneisen_parameter": 2.0, "slope_cm-1_per_GPa": 2.4, "kinetic_energy_and_motion": "Pd 99%"}, {"frequency_cm-1": 289, "symmetry": "B1u", "allowed_in": "infrared", "gruneisen_parameter": 1.85, "slope_cm-1_per_GPa": 3.1, "kinetic_energy_and_motion": "Si 81%, Pd 19%; stretches Pd–Si"}, {"frequency_cm-1": 302, "symmetry": "B2g", "allowed_in": "Raman", "gruneisen_parameter": 1.75, "slope_cm-1_per_GPa": 3.1, "kinetic_energy_and_motion": "Si 84%, Pd 16%; stretches Pd–Si"}, {"frequency_cm-1": 302, "symmetry": "Ag", "allowed_in": "Raman", "gruneisen_parameter": 1.71, "slope_cm-1_per_GPa": 3.0, "kinetic_energy_and_motion": "Si 77%, Pd 23%; stretches Pd–Si"}, {"frequency_cm-1": 306, "symmetry": "B2u", "allowed_in": "infrared", "gruneisen_parameter": 2.11, "slope_cm-1_per_GPa": 3.7, "kinetic_energy_and_motion": "Si 82%, Pd 18%; stretches Pd–Si"}, {"frequency_cm-1": 312, "symmetry": "Au", "allowed_in": "neither Raman nor infrared", "gruneisen_parameter": 2.1, "slope_cm-1_per_GPa": 3.8, "kinetic_energy_and_motion": "Si 86%; stretches Pd–Si"}, {"frequency_cm-1": 313, "symmetry": "B3g", "allowed_in": "Raman", "gruneisen_parameter": 2.2, "slope_cm-1_per_GPa": 4.0, "kinetic_energy_and_motion": "Si 84%, Pd 16%; stretches Pd–Si"}, {"frequency_cm-1": 315, "symmetry": "B3u", "allowed_in": "infrared", "gruneisen_parameter": 1.53, "slope_cm-1_per_GPa": 2.8, "kinetic_energy_and_motion": "Si 85%; stretches Pd–Si"}, {"frequency_cm-1": 364, "symmetry": "B1g", "allowed_in": "Raman", "gruneisen_parameter": 1.74, "slope_cm-1_per_GPa": 3.7, "kinetic_energy_and_motion": "Si 98%; stretches Pd–Si"}, {"frequency_cm-1": 366, "symmetry": "Ag", "allowed_in": "Raman", "gruneisen_parameter": 1.5, "slope_cm-1_per_GPa": 3.2, "kinetic_energy_and_motion": "Si 89%; stretches Pd–Si"}, {"frequency_cm-1": 376, "symmetry": "B3u", "allowed_in": "infrared", "gruneisen_parameter": 1.43, "slope_cm-1_per_GPa": 3.1, "kinetic_energy_and_motion": "Si 91%; stretches Pd–Si"}, {"frequency_cm-1": 386, "symmetry": "B2g", "allowed_in": "Raman", "gruneisen_parameter": 1.3, "slope_cm-1_per_GPa": 2.9, "kinetic_energy_and_motion": "Si 89%; stretches Pd–Si"}, {"frequency_cm-1": 391, "symmetry": "B1u", "allowed_in": "infrared", "gruneisen_parameter": 1.32, "slope_cm-1_per_GPa": 3.0, "kinetic_energy_and_motion": "Si 92%; stretches Pd–Si"}], "bulk_modulus_GPa": 173, "percent_change_of_axes_for_1_percent_of_volume": {"a": 0.49, "b": 0.24, "c": 0.27}}, "ground_state": {"method": "r²SCAN", "program": "dft", "energy_above_hull_meV_per_atom": 0, "magnetic_order": "none"}, "notes_on_the_results": {"notes": ["If it's really a metal, free electrons largely hide the infrared lines.", "A separate calculation of its harmonic spectrum, by frozen waves, found no imaginary mode at its own wavevectors.", "The remaining notes are on the crystal's structure and ground state.", "Learned potentials relaxed some other structures of this formula and put them higher, and DFT didn't calculate them, so one may still be lower."]}, "run_times": {"this_property": ["r²SCAN relaxation in a fixed cell, 6 runs (16 atoms, 420 k-points): from 20 s (2 steps) to 33 s (3 steps) on 16 vCPUs, summing to 2.8 min.", "r²SCAN DFPT Γ-point phonons with their ground state, 3 runs (16 atoms, 420 k-points): 38 to 45 min each on 16 vCPUs (AMD EPYC), summing to 2.1 h.", "Together these used 34 vCPU-hours."]}}